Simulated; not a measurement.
{"material": "amorphous SiO₂/largely crystalline HfO₂ with an oxide layer of 50% Gd and 50% P", "family": "dipole layers between amorphous silica and largely crystalline hafnia", "design": {"dopant": "P", "codopant": "Gd", "share": 50}, "added_cations_1e14_per_cm2": {"Gd": 3.63, "P": 3.63}, "method": "Learned potentials made this structure. NEP89 quenched the two films, and PET-MAD relaxed them, and then, with every mass set to 25 u, melted the middle of the stack at 5000 K, held it at 3200 K for 4.5 ps, cooled it to 1400 K in 9 ps and then to 100 K, and relaxed it. r²SCAN in VASP at 420 eV (PAW, Γ point, dipole correction) then relaxed it for up to 12 steps, towards 0.12 eV/Å. Atoms tagged 0 stayed where the potentials put them, and those tagged 2 moved as one body. A threshold shift is the vacuum step of a blank, which is the same stack with a layer of HfO₂, less this stack's. The learned potential is poor for open 4f shells, so it melted Y in place of Gd, and only the DFT relaxation tells the two apart. There Gd is trivalent, with its 4f electrons held in the core, so their levels are left out of the gap. In trials with P alone, no chain of bonds joined the silica to the hafnia in 3 of 16 cells. The shift of such a cell is that of two separate faces with the oxide between them, and not of a bonded gate stack. Our DFT code has no PAW file of Eu, Gd or Yb with 4f in the core, so VASP calculated these cells. The undoped ones are our DFT code's.", "check_against_measurements": "This method missed its check: for six elements, differences between mean shifts were 0.32 V off, where 0.25 was allowed and predicting no change gives 0.44. That supports a large change's direction, and not its size. The other quantities are unchecked. Measured with Gd alone, in other stacks: about −0.35 V from a cap of unknown dose, though +0.11 V without the gate's silicon overlayer (Caraveo-Frescas et al., Applied Physics Letters, 2012). No measured shift was compared for P.", "limits": "There is no silicon channel, gate metal or fixed charge, and the layer was put at the interface by hand. The potentials have no explicit long-range electrostatics. PET-MAD's energies favour large dipoles more than r²SCAN's do, so it probably exaggerates differences between layers. The slab's free faces can set its gap. The melt's height is fixed by an assumed volume for each oxide, which the added thickness mostly repeats.", "note": "This is one small glass. Its step scatters from glass to glass by 0.6 to 1.2 V, depending on the layer, so only the mean of many is a prediction. A state's shares are of its weight inside VASP's PAW spheres, and another division would give other shares.", "zero_of_the_shifts": "The blank only adds HfO₂ to HfO₂, which should shift nothing, yet its vacuum step lies 0.26 ± 0.05 V from that of the stack with no layer, for an unknown cause. So the zero of these shifts is unsure by about that much, and those from the blank were mostly more negative than the measured ones.", "threshold_shift_of_all_cells_V": {"mean": -0.364, "standard_error": 0.089, "cells": 127, "mean_from_the_stack_with_no_layer": -0.092}, "r2SCAN": {"vacuum_step_hafnia_less_silica_eV": 1.727, "slab_gap_eV": 1.934, "highest_filled_state_shares": {"O": 0.92, "Si": 0.0, "Hf": 0.07, "Gd": 0.01, "P": 0.0}, "lowest_empty_state_shares": {"O": 0.62, "Si": 0.32, "Hf": 0.0, "Gd": 0.06, "P": 0.0}, "threshold_shift_V": -3.252, "largest_force_left_eV_per_angstrom": 0.249, "dopants": {"Gd": {"effective_coordination_number": 5.14, "oxygen_bond_angstrom": 2.265, "share_of_its_oxygens_on_Si": 0.27, "share_of_its_oxygens_on_Hf": 0.45}, "P": {"effective_coordination_number": 3.88, "oxygen_bond_angstrom": 1.534, "share_of_its_oxygens_on_Si": 0.12, "share_of_its_oxygens_on_Hf": 0.5}}, "Si_O_Si_bridges": 44, "oxygens_on_one_Si": 7, "O_O_bonds": 0}, "structure_from_the_learned_potentials": {"cell_angstrom": [10.5, 10.5, 30.0], "elements": "O Si Si O O O Si O O O O Si O Si Si O Si Si O O O Si Si O O O O O O O O O Si O O O Si Si O O O Si O O O O Si O Si O Si O O O O Si O O Si Si O O Si Si O O Si O Si O O O Hf O O Hf O O Hf O O O Hf Hf Hf O O Hf O O Hf O O Hf O O O Hf O O O O O O Hf Hf O O O O O O O O O O O Hf Hf O O O O O O Hf Hf O O Hf O O Hf Hf Hf O O O O Hf O Hf Hf Hf O O O O O Gd O O Gd O O O O O P O P O Gd P Gd P O O", "tags": "110111100111101011111011101101111001010000000011000001100111110010010000122122112221122122111222111111122111211212221221112122122211222221111221111111111111111111111111", "positions_angstrom": [[1.478, 2.518, 9.637], [1.665, 8.075, 9.438], [0.545, 3.571, 8.867], [0.868, 3.14, 12.053], [0.002, 4.689, 9.866], [7.073, 3.605, 14.879], [5.059, 3.962, 11.468], [4.433, 6.752, 5.28], [5.133, 9.379, 5.776], [7.784, 1.616, 11.908], [4.876, 5.606, 9.491], [10.036, 6.122, 10.451], [9.255, 3.709, 13.313], [8.955, 9.348, 6.917], [5.166, 9.146, 11.95], [5.259, 4.156, 5.336], [8.131, 4.6, 14.277], [6.219, 1.419, 11.87], [1.552, 9.972, 15.166], [5.891, 10.469, 12.546], [7.364, 5.812, 13.465], [8.358, 6.497, 8.171], [2.328, 9.957, 11.785], [5.893, 7.789, 12.396], [3.475, 3.557, 11.066], [4.256, 7.725, 7.718], [8.627, 6.478, 9.753], [1.135, 5.085, 13.776], [6.817, 6.023, 8.094], [5.159, 9.233, 10.291], [9.977, 5.761, 11.992], [4.314, 7.395, 17.024], [5.829, 10.467, 9.485], [9.848, 2.943, 7.893], [9.446, 10.3, 8.131], [3.623, 9.258, 12.435], [4.066, 5.213, 5.714], [2.169, 2.602, 11.122], [5.896, 3.523, 7.747], [5.955, 1.586, 5.821], [10.474, 4.151, 5.604], [6.244, 3.152, 6.201], [1.408, 8.662, 7.954], [2.59, 8.597, 5.713], [10.284, 9.016, 5.991], [8.441, 7.936, 7.491], [5.861, 6.396, 13.251], [9.943, 0.514, 10.686], [6.064, 0.06, 6.435], [7.864, 3.404, 6.014], [1.165, 8.214, 6.421], [2.559, 4.74, 5.267], [1.379, 4.453, 7.77], [7.449, 10.145, 9.664], [2.438, 1.091, 11.663], [1.242, 4.994, 6.218], [0.971, 6.608, 6.25], [2.587, 6.745, 9.384], [0.126, 4.48, 12.772], [8.955, 0.085, 9.597], [5.601, 1.307, 10.331], [6.29, 3.977, 10.297], [9.262, 3.897, 6.678], [3.867, 6.323, 8.507], [2.152, 9.335, 10.306], [5.434, 0.229, 7.934], [4.122, 8.143, 6.12], [0.347, 7.484, 10.157], [6.134, 4.733, 8.808], [9.126, 5.378, 7.32], [7.634, 10.082, 6.278], [3.843, 5.244, 7.313], [8.686, 5.249, 17.375], [5.621, 7.72, 22.917], [5.62, 10.443, 22.723], [0.322, 2.258, 19.386], [9.12, 7.72, 22.915], [7.372, 5.234, 24.678], [0.405, 7.488, 19.249], [4.414, 3.952, 20.052], [9.123, 10.443, 22.724], [0.37, 2.793, 24.728], [9.12, 3.941, 24.305], [9.223, 4.938, 20.686], [7.534, 2.478, 19.267], [3.87, 5.234, 24.678], [9.119, 2.469, 22.915], [2.197, 10.183, 20.574], [3.87, 8.042, 24.73], [7.37, 2.792, 24.733], [9.16, 10.11, 20.547], [9.204, 5.234, 15.339], [0.486, 9.026, 20.733], [9.122, 9.19, 24.307], [0.371, 8.042, 24.73], [0.371, 10.484, 24.68], [9.049, 6.232, 19.161], [0.831, 6.154, 15.47], [7.486, 6.452, 21.083], [4.339, 10.231, 17.366], [7.363, 3.916, 20.613], [7.223, 9.202, 20.523], [0.321, 1.028, 21.081], [0.37, 5.234, 24.678], [2.121, 3.94, 24.304], [7.465, 7.685, 19.052], [3.901, 6.415, 21.072], [6.599, 9.304, 17.841], [7.37, 10.483, 24.68], [2.013, 8.853, 18.627], [6.997, 3.725, 17.739], [9.122, 5.194, 22.72], [9.281, 3.671, 18.821], [2.121, 10.443, 22.723], [5.621, 5.194, 22.722], [5.621, 2.469, 22.918], [7.291, 1.226, 21.062], [5.621, 3.94, 24.305], [7.37, 6.605, 23.204], [2.175, 6.345, 19.045], [1.826, 3.591, 18.574], [0.285, 6.363, 21.002], [2.121, 2.468, 22.915], [9.259, 8.766, 18.971], [3.871, 2.793, 24.731], [3.87, 1.354, 23.206], [5.659, 5.282, 20.637], [7.371, 8.042, 24.732], [2.12, 5.194, 22.722], [2.121, 9.19, 24.306], [9.089, 1.114, 19.135], [1.913, 0.963, 19.125], [0.37, 6.604, 23.204], [5.622, 9.19, 24.307], [0.369, 1.354, 23.205], [2.12, 7.72, 22.914], [3.87, 10.484, 24.681], [3.862, 1.0, 21.146], [0.364, 3.684, 20.808], [3.744, 7.53, 19.033], [0.009, 6.509, 17.241], [7.37, 1.354, 23.206], [3.87, 6.605, 23.204], [5.592, 10.49, 20.674], [4.059, 9.141, 20.24], [4.426, 5.011, 16.146], [5.446, 2.713, 12.456], [6.284, 0.969, 16.383], [0.768, 2.036, 17.061], [2.405, 4.717, 20.499], [5.94, 1.023, 18.817], [2.736, 6.737, 15.308], [2.254, 0.141, 17.152], [1.046, 9.597, 12.71], [7.45, 6.662, 17.274], [3.188, 2.433, 16.704], [5.625, 6.755, 19.226], [1.506, 4.327, 16.217], [1.867, 3.149, 17.084], [5.022, 5.297, 12.385], [4.153, 6.462, 15.84], [0.222, 7.95, 14.476], [9.643, 1.428, 12.714], [5.821, 0.059, 17.505], [5.529, 3.126, 16.309], [0.502, 9.419, 14.23], [9.762, 10.32, 14.156], [5.137, 6.848, 14.647]]}, "structure_after_r2SCAN": {"cell_angstrom": [10.5, 10.5, 30.0], "elements": "O Si Si O O O Si O O O O Si O Si Si O Si Si O O O Si Si O O O O O O O O O Si O O O Si Si O O O Si O O O O Si O Si O Si O O O O Si O O Si Si O O Si Si O O Si O Si O O O Hf O O Hf O O Hf O O O Hf Hf Hf O O Hf O O Hf O O Hf O O O Hf O O O O O O Hf Hf O O O O O O O O O O O Hf Hf O O O O O O Hf Hf O O Hf O O Hf Hf Hf O O O O Hf O Hf Hf Hf O O O O O Gd O O Gd O O O O O P O P O Gd P Gd P O O", "tags": "110111100111101011111011101101111001010000000011000001100111110010010000122122112221122122111222111111122111211212221221112122122211222221111221111111111111111111111111", "positions_angstrom": [[1.549, 2.57, 9.613], [1.649, 8.085, 9.452], [0.545, 3.571, 8.867], [1.014, 3.149, 12.04], [-0.045, 4.668, 9.848], [7.235, 3.736, 14.851], [5.162, 3.992, 11.507], [4.433, 6.752, 5.28], [5.133, 9.379, 5.776], [7.873, 1.548, 11.988], [4.88, 5.607, 9.48], [10.024, 6.103, 10.46], [9.458, 3.749, 13.368], [8.955, 9.348, 6.917], [5.202, 9.132, 11.957], [5.259, 4.156, 5.336], [8.353, 4.705, 14.32], [6.3, 1.41, 11.9], [1.755, 10.083, 15.256], [5.892, 10.472, 12.546], [7.603, 5.887, 13.417], [8.358, 6.497, 8.171], [2.405, 10.033, 11.779], [5.986, 7.799, 12.364], [3.587, 3.623, 11.046], [4.256, 7.725, 7.718], [8.607, 6.452, 9.76], [1.398, 5.168, 13.669], [6.817, 6.023, 8.094], [5.166, 9.251, 10.289], [10.1, 5.763, 11.996], [4.705, 7.609, 17.041], [5.863, 10.471, 9.492], [9.848, 2.943, 7.893], [9.446, 10.3, 8.131], [3.645, 9.222, 12.413], [4.066, 5.213, 5.714], [2.292, 2.646, 11.085], [5.896, 3.523, 7.747], [5.955, 1.586, 5.821], [10.474, 4.151, 5.604], [6.244, 3.152, 6.201], [1.408, 8.662, 7.954], [2.59, 8.597, 5.713], [10.284, 9.016, 5.991], [8.441, 7.936, 7.491], [6.074, 6.428, 13.267], [9.981, 0.501, 10.702], [6.064, 0.06, 6.435], [7.864, 3.404, 6.014], [1.165, 8.214, 6.421], [2.559, 4.74, 5.267], [1.379, 4.453, 7.77], [7.479, 10.114, 9.632], [2.668, 1.127, 11.511], [1.242, 4.994, 6.218], [0.971, 6.608, 6.25], [2.595, 6.766, 9.38], [0.313, 4.508, 12.786], [8.991, 0.051, 9.624], [5.726, 1.324, 10.331], [6.355, 4.011, 10.286], [9.262, 3.897, 6.678], [3.867, 6.323, 8.507], [2.092, 9.327, 10.354], [5.434, 0.229, 7.934], [4.122, 8.143, 6.12], [0.304, 7.465, 10.079], [6.134, 4.733, 8.808], [9.126, 5.378, 7.32], [7.634, 10.082, 6.278], [3.843, 5.244, 7.313], [9.187, 5.465, 17.441], [6.187, 8.013, 22.928], [6.186, 10.736, 22.734], [0.858, 2.496, 19.409], [9.686, 8.012, 22.926], [7.938, 5.526, 24.689], [0.96, 7.762, 19.364], [5.029, 4.252, 19.965], [9.689, 10.736, 22.735], [0.936, 3.086, 24.739], [9.686, 4.234, 24.316], [9.801, 5.198, 20.719], [8.099, 2.741, 19.325], [4.435, 5.527, 24.689], [9.684, 2.762, 22.926], [2.769, 10.469, 20.623], [4.436, 8.335, 24.741], [7.936, 3.085, 24.744], [9.734, 10.367, 20.599], [9.463, 5.328, 15.343], [1.048, 9.29, 20.79], [9.688, 9.483, 24.318], [0.937, 8.335, 24.741], [0.937, 10.777, 24.692], [9.656, 6.484, 19.188], [1.21, 6.221, 15.411], [8.041, 6.754, 21.069], [4.865, 10.429, 17.455], [7.932, 4.232, 20.617], [7.793, 9.507, 20.547], [0.889, 1.291, 21.097], [0.935, 5.527, 24.689], [2.687, 4.233, 24.316], [8.036, 7.938, 19.127], [4.464, 6.678, 21.075], [7.151, 9.533, 17.891], [7.936, 10.776, 24.692], [2.562, 9.107, 18.729], [7.562, 3.926, 17.752], [9.688, 5.486, 22.732], [9.819, 3.906, 18.868], [2.687, 10.735, 22.734], [6.187, 5.487, 22.733], [6.187, 2.762, 22.929], [7.801, 1.541, 21.072], [6.187, 4.233, 24.316], [7.936, 6.898, 23.216], [2.696, 6.619, 19.091], [2.312, 3.836, 18.49], [0.834, 6.634, 21.056], [2.687, 2.761, 22.926], [9.825, 9.012, 19.034], [4.436, 3.086, 24.742], [4.436, 1.646, 23.217], [6.239, 5.57, 20.655], [7.937, 8.334, 24.743], [2.686, 5.486, 22.733], [2.687, 9.482, 24.317], [9.633, 1.363, 19.2], [2.469, 1.223, 19.151], [0.936, 6.897, 23.215], [6.187, 9.483, 24.318], [0.935, 1.647, 23.216], [2.686, 8.013, 22.925], [4.436, 10.777, 24.692], [4.424, 1.283, 21.153], [0.919, 3.943, 20.806], [4.29, 7.789, 19.118], [0.477, 6.613, 17.148], [7.936, 1.647, 23.218], [4.436, 6.898, 23.215], [6.152, 10.77, 20.705], [4.618, 9.416, 20.296], [4.764, 5.18, 16.336], [5.54, 2.72, 12.45], [6.767, 1.108, 16.353], [1.187, 2.188, 17.116], [2.985, 4.944, 20.505], [6.5, 1.287, 18.795], [3.089, 6.838, 15.372], [2.738, 0.279, 17.197], [1.145, 9.974, 12.801], [7.971, 6.884, 17.379], [3.581, 2.564, 16.652], [6.17, 7.061, 19.262], [1.868, 4.388, 16.087], [2.277, 3.296, 17.044], [5.204, 5.319, 12.423], [4.499, 6.601, 15.94], [0.593, 8.021, 14.392], [9.758, 1.397, 12.854], [6.354, 0.258, 17.535], [5.91, 3.274, 16.522], [0.706, 9.524, 14.344], [9.886, 10.306, 14.354], [5.444, 6.893, 14.689]]}, "run_times": ["melt and quench of 2 cells with the learned potential PET-MAD, 64 runs (168 atoms): 2,026 to 5,715 s each on 4 vCPUs (AMD EPYC, Intel Xeon).", "r²SCAN relaxation in VASP, 127 runs (168 atoms): 1,042 to 12,945 s each on 16 vCPUs (AMD EPYC, Intel Xeon).", "HSE06 single point in VASP, 4 runs (168 atoms): 2,112 to 3,821 s each on 16 vCPUs (AMD EPYC)."]}